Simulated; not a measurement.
{"formula": "Sr2CoO3Cl", "space_group": "P2_1/m", "property": "refractive index and optical absorption", "method": {"name": "r²SCAN+U by independent particles, moved to HSE06's gap, without excitons, local fields, phonons or spin–orbit coupling", "program": "dft", "known_error": "We have no test on magnets, and in our tests on 54 other crystals with direct gaps over 1.2 eV, it missed the refractive index measured below the gap by 3% on average."}, "notes": ["In a magnet one shift for all transitions is crude, and those within an ion's own shell, which colour many such crystals, are missing.", "The onsets share the error of HSE06's gap. In our tests on 44 magnetic insulators of 3d metals, HSE06 missed the measured gap, mostly an edge of absorption, by 0.7 eV on average, and was usually too wide.", "The remaining notes are on the crystal's structure and ground state.", "A real form can lie above another if it is made at high pressure or temperature. DFT can also misrank two forms, as r²SCAN puts rutile above anatase, and hcp Co above bcc.", "In our tests on oxides, the gap in r²SCAN with a U missed measured ones by 0.5 eV on average, and was about as often too wide as too narrow.", "r²SCAN+U can choose the wrong magnetic order, or give one to a crystal that really has none.", "With a U, an order of the d orbitals can distort a crystal far more than it really does."], "structure": {"cell": {"a": 3.866, "b": 3.973, "c": 14.305, "beta": 90.62}, "sites": [["Sr", "2e", 0.2423, 0.25, 0.342], ["Sr", "2e", 0.2432, 0.25, 0.0987], ["Co", "2e", 0.2637, 0.25, 0.797], ["O", "2e", 0.2387, 0.25, 0.9258], ["O", "2e", 0.7365, 0.25, 0.2252], ["O", "2e", 0.7548, 0.25, 0.7702], ["Cl", "2e", 0.2532, 0.25, 0.5771]], "relaxed_in": "r²SCAN+U (U = 2.3 eV on Co)", "starting_structure": "a measured one from the Crystallography Open Database"}, "values": {"refractive_index_at_long_wavelengths": 2.01, "electronic_permittivity": 4.05, "refractive_index_at_589_nm": 2.12, "refractive_index_at_589_nm_by_polarisation": {"nearly perpendicular to the ab plane": 2.02, "along b": 2.12, "at 6° from a": 2.21}, "birefringence_at_long_wavelengths": 0.111, "birefringence_at_589_nm": 0.186, "abbe_number": 9.5, "onset_of_direct_absorption_at_1_per_μm_eV": 2.92, "onset_above_band_gap_eV": 0.04, "onset_of_direct_absorption_at_10_per_μm_eV": 2.98, "direct_absorption_at_589_nm_per_μm": 0, "efficiency_of_an_ideal_solar_cell_0.5_μm_thick_by_direct_absorption_percent": 5.5}, "ground_state": {"method": "r²SCAN+U", "program": "dft", "energy_above_hull_meV_per_atom": 7, "magnetic_order": "antiferromagnetic"}, "notes_on_the_results": {"notes": ["Every transition is moved up by 1.31 eV, which makes the least direct gap 2.92 eV, as in HSE06. The band gap in HSE06 is 2.88 eV, and without phonons nothing is absorbed between the two.", "The transition across r²SCAN+U's least direct gap is weak: its Kane energy 2|p|²/m is 0.06 eV, as a mean over polarisations. That is summed over the 2 transitions within about 0.03 eV of the lowest. The first transition at that point whose mean Kane energy is 1 eV or more lies 2.26 eV higher. But absorption is strong just above that gap, so the transition across the least direct gap doesn't describe the edge.", "The polarisations' onsets lie close together: their spread, from where one reaches 1 per μm to where all do, is 0.05 eV.", "Up to 10 eV, the mean ε₂, smoothed, has peaks of 1.4 at 3.1 eV, 2.8 at 3.6 eV and 2.1 at 6.8 eV.", "Sunlight (AM1.5G) offers 2.6 mA/cm² above the band gap of 2.88 eV, of which a film 500 nm thick on a mirror, with no reflection at its front, absorbs 2.3. With only the radiative loss of a perfect absorber with that gap, a film's efficiency would be 5.5%.", "The remaining notes are on the crystal's structure and ground state.", "The crystal's relaxation began in space group P4/nmm with 14 atoms in the primitive cell, and didn't keep that symmetry.", "The crystal lies 7 meV per atom above another structure of this formula, one from our own calculations in space group Ibca."]}, "run_times": {"this_property": ["HSE06 single point with band energies (28 atoms, 16 k-points, bands at 4 k-points, spin-polarised): 78 s on 16 vCPUs (AMD EPYC).", "r²SCAN+U single point with independent-particle optics, 2 runs (28 atoms, 100 k-points, spin-polarised): 2.7 min (1 k-point for the optics, 102 empty bands) and 72 min (151 empty bands) on 16 vCPUs (AMD EPYC).", "Together these used 20 vCPU-hours."]}}